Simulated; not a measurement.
{"formula": "KCu2H3Se2O10", "space_group": "C2/m", "property": "refractive index and optical absorption", "method": {"name": "r²SCAN by independent particles, moved to HSE06's gap, without excitons, local fields, phonons or spin–orbit coupling", "program": "dft", "known_error": "We have no test on magnets, and in our tests on 54 other crystals with direct gaps over 1.2 eV, it missed the refractive index measured below the gap by 3% on average."}, "notes": ["The onsets share the error of HSE06's gap. In our tests on nine magnetic oxides of copper, HSE06's gap was always wider than the measured one, by 1.4 eV on average.", "Coordinates of k are in the reciprocal axes of the conventional cell.", "The remaining notes are on the crystal's structure and ground state.", "r²SCAN can choose the wrong magnetic order, or give one to a crystal that really has none."], "caution": "Some of these results are doubtful; see the notes after them.", "values": {"refractive_index_at_long_wavelengths": 1.72, "electronic_permittivity": 2.96, "refractive_index_at_589_nm": 1.74, "refractive_index_at_589_nm_by_polarisation": {"at 24° from c": 1.71, "along b": 1.73, "at 52° from a": 1.79}, "birefringence_at_long_wavelengths": 0.072, "birefringence_at_589_nm": 0.078, "abbe_number": 43, "onset_of_direct_absorption_at_1_per_μm_eV": 3.98, "onset_above_band_gap_eV": 0.1, "onset_of_direct_absorption_at_10_per_μm_eV": 4.39, "direct_absorption_at_589_nm_per_μm": 0, "efficiency_of_an_ideal_solar_cell_0.5_μm_thick_by_direct_absorption_percent": 0.0}, "structure": {"cell": {"a": 9.129, "b": 6.422, "c": 7.897, "beta": 117.76}, "sites": [["K", "2a", 0, 0, 0], ["Cu", "4f", 0.25, 0.25, 0.5], ["H", "2c", 0, 0, 0.5], ["H", "4i", 0.197, 0, 0.7066], ["Se", "4i", 0.4229, 0, 0.2119], ["O", "4i", 0.1508, 0, 0.5673], ["O", "4i", 0.3024, 0, 0.9829], ["O", "4i", 0.3134, 0, 0.329], ["O", "8j", 0.0412, 0.2876, 0.2709]], "relaxed_in": "r²SCAN", "starting_structure": "a calculated one from the Materials Cloud three-dimensional crystals database, as copied in the data set Massive Atomic Diversity"}, "ground_state": {"method": "r²SCAN", "program": "dft", "energy_above_hull_meV_per_atom": 0, "magnetic_order": "ferromagnetic", "kind_of_order_is_decided_in_this_method": false}, "notes_on_the_results": {"notes": ["Every transition is moved up by 2.83 eV, which makes the least direct gap 3.93 eV, as in HSE06. The band gap in HSE06 is 3.89 eV, and without phonons nothing is absorbed between the two.", "The transition across r²SCAN's least direct gap, at the zone-boundary point k = (0, 0, 0.5), is forbidden or nearly so: its Kane energy 2|p|²/m is under 0.01 eV. No transition at that point up to 3.0 eV higher has a mean Kane energy of 1 eV.", "Some polarisation reaches 1 per μm at 3.95 eV, and at 4.37 eV all of them do, a spread of 0.42 eV. The first polarisation lies along b and the last nearly perpendicular to the ab plane, 90° apart.", "Up to 11 eV, the mean ε₂, smoothed, has peaks of 0.43 at 4.4 eV, 1.6 at 6.2 eV and 1.8 at 8.0 eV.", "The shift exceeds the gap that it corrects, so the strength of the absorption near the edge is uncertain. Where that absorption is strong, the index is uncertain too, even at long wavelengths. In a magnet one shift for all transitions is crude, and those within an ion's own shell, which colour many such crystals, are missing.", "The remaining notes are on the crystal's structure and ground state.", "The magnetic order is undecided, since the lowest states are too close to rank with confidence.", "Without a U, the gap in r²SCAN of a compound with moments on an open d shell can be several times too narrow."]}, "run_times": {"this_property": ["HSE06 single point with band energies (18 atoms, 45 k-points, bands at 6 k-points, spin-polarised): 60 s on 16 vCPUs (AMD EPYC).", "r²SCAN single point with independent-particle optics, 2 runs (18 atoms, 192 k-points, spin-polarised): 37 s (1 k-point for the optics, 23 empty bands) and 7.4 min (48 empty bands) on 16 vCPUs (AMD EPYC).", "Together these used 2.4 vCPU-hours."]}}